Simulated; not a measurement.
{"formula": "MnTa2O6", "space_group": "Pbcn", "property": "effective masses", "method": {"name": "r²SCAN+U without spin–orbit coupling or phonons, as the bare bands' conductivity masses, averaged over each edge's carriers at 300 K", "program": "The DFT code and BoltzTraP2 26.3.1"}, "notes": ["A carrier's mass is the harmonic mean over directions.", "The distance to the next band is the least at one k-point, among the states within 0.1 eV of the edge.", "Spin–orbit coupling on its heavy atoms can change the masses markedly.", "The moments are held in their order, which a real crystal may have lost at 300 K. Another order, even of nearly the same energy, can halve or double a heavy mass.", "Values are capped at 50 mₑ. A heavier mass is only rough, and the interpolation's noise can make it far too light.", "These masses can depend strongly on the U, and with the same U two codes differed by a quarter in one of our tests. Real carriers in such a crystal may hop as small polarons, which are left out.", "Coordinates of k are in the reciprocal axes of the conventional cell.", "The remaining notes are on the crystal's structure and ground state.", "A crystal with this formula and space group has been made, but this one began from another, predicted structure, and needn't have the same arrangement of atoms.", "In our tests on oxides of divalent Mn or Ni, the gap in r²SCAN with a U was mostly too narrow, by up to 1.8 eV.", "r²SCAN+U can choose the wrong magnetic order, or give one to a crystal that really has none."], "caution": "Some of these results are doubtful; see the notes after them.", "values": {"electron_mass_mₑ": 2.2, "electron_masses_by_direction_mₑ": {"along a": 0.9, "along c": 4.5, "along b": "over 50"}, "electron_density_of_states_mass_mₑ": 5.8, "effective_density_of_conduction_states_at_300_K_per_cm3": 3.5e+20, "conduction_bottom_at": "near k = (0, 0, 0.28)", "distance_to_the_next_conduction_band_of_its_spin_eV": 0.0, "hole_mass_mₑ": 6.4, "hole_masses_by_direction_mₑ": {"along c": 3.7, "along a": 4.9, "along b": "over 50"}, "hole_density_of_states_mass_mₑ": 11, "effective_density_of_valence_states_at_300_K_per_cm3": 9.3e+20, "valence_top_at": "near k = (0.21, 0.08, 0.3)", "distance_to_the_next_valence_band_of_its_spin_eV": 0.0}, "structure": {"cell": {"a": 4.737, "b": 17.238, "c": 5.145}, "sites": [["Mn", "4c", 0, 0.1064, 0.25], ["Ta", "4c", 0, 0.4456, 0.25], ["Ta", "4c", 0, 0.7808, 0.25], ["O", "8d", 0.217, 0.4658, 0.5678], ["O", "8d", 0.2331, 0.1292, 0.6104], ["O", "8d", 0.2376, 0.2123, 0.0725]], "relaxed_in": "r²SCAN+U (U = 1.7 eV on Mn)", "starting_structure": "a calculated one from the Materials Project"}, "ground_state": {"method": "r²SCAN+U", "program": "dft", "energy_above_hull_meV_per_atom": 8, "magnetic_order": "antiferromagnetic"}, "notes_on_the_results": {"notes": ["Electrons, whose edge lies at a point near k = (0, 0, 0.28): 0.90 mₑ along a, 4.46 along c and 77 along b, with a harmonic mean of 2.23. Their density-of-states mass, with all bands and valleys, is 5.84 mₑ. At the edge's own wavevector, the next band of its spin lies 0.02 eV higher. Among the states within 0.1 eV of the edge, that vertical distance falls to zero.", "Holes, whose edge lies at a point near k = (0.21, 0.08, 0.3): 3.74 mₑ along c, 4.91 along a and 1900 along b, with a harmonic mean of 6.36. Their density-of-states mass, with all bands and valleys, is 11.1 mₑ. At the edge's own wavevector, the next band of its spin lies 0.22 eV lower. Among the states within 0.1 eV of the edge, that vertical distance falls to zero.", "HSE06 puts the conduction bottom near k = (0, 0.5, 0.3), so the electrons' masses may differ from these.", "A check of the slopes at some points suggests that the interpolation makes the electrons about 8% too heavy.", "The remaining notes are on the crystal's structure and ground state.", "The crystal lies 8 meV per atom above another structure of this formula, a measured one (COD 8103683) in space group Pbcn too but with its atoms arranged differently."], "on_the_method": {"known_error": "We have no test on magnets or on bands as narrow as its holes', whose masses depend strongly on the functional and the U, and whose real carriers often hop as small polarons."}}, "run_times": {"this_property": ["r²SCAN+U single point with band energies, 7 runs (36 atoms, 96 k-points, spin-polarised): from 40 s (bands at 2 k-points) to 7.3 min (bands at 218 k-points) on 16 vCPUs, summing to 30 min.", "BoltzTraP2, band interpolation and Boltzmann transport (36 atoms, 16 bands, 519 irreducible k-points): 14 s on 4 vCPUs (Intel Xeon).", "Together these used 8.1 vCPU-hours."]}}